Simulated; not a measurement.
{"formula": "Ba2Ga3Sn", "space_group": "Pmm2", "property": "optical response and colour of a metal", "method": {"name": "r²SCAN", "program": "dft", "known_error": "In our tests on 21 metals, its reflectance near 633 nm missed the measured one by 4 percentage points in the median, but by 19 to 28 in copper, TiN and AuAl₂, and in an earlier test by 38 in VN."}, "notes": ["The spectrum is that of independent particles, without local fields or spin–orbit coupling. The free electrons' damping isn't calculated, but taken as 0.1 eV. The transitions between bands are smeared by 0.1 eV, and their lifetimes, which would smooth peaks and dips, are left out.", "A reflectance is a flat surface's at normal incidence, and the colour is that of its mirror reflection in daylight. They and ε are means over polarisations. The film is free-standing and has that mean ε, and the sunlight is AM1.5G. The sphere is far smaller than the wavelength, and a value for a range is a mean over photon energy. The dip is the lowest clear local minimum from 390 to 750 nm, and its place is only rough.", "The lowest plasmon is taken as the first energy at which ε₁ rises through zero with an ε₂ under 2, or under 5 if that zero is sharp. The strongest peak of energy loss can lie far higher. Over 8 eV ε₁ often grazes zero, so the plasmon can be many eV wide, and another zero could have counted. Its energy hasn't been tested against measurement."], "structure": {"cell": {"a": 4.502, "b": 5.174, "c": 7.822}, "sites": [["Ba", "1a", 0, 0, 0], ["Ba", "1c", 0.5, 0, 0.495], ["Ga", "1b", 0, 0.5, 0.3259], ["Ga", "1b", 0, 0.5, 0.6452], ["Ga", "1d", 0.5, 0.5, 0.18], ["Sn", "1d", 0.5, 0.5, 0.8321]], "relaxed_in": "r²SCAN", "starting_structure": "a calculated one from the Alexandria database"}, "values": {"unscreened_plasma_energy_of_free_electrons_eV": 2.48, "least_unscreened_plasma_energy_over_polarisations_eV": 2.32, "polarisation_of_plasmon_and_onset": "along c", "lowest_plasmon_eV": 10.64, "interband_onset_eV": null, "reflectance_percent": {"450 nm": 42, "550 nm": 39, "633 nm": 49, "650 nm": 50}, "permittivity_at_633_nm": {"ε1": -0.58, "ε2": 17}, "dip_in_reflectance": {"wavelength_nm": 520, "reflectance_percent": 36}, "interband_ε2": {"0.5 eV": 12, "0.75 eV": 13, "1 eV": 12, "1.25 eV": 12, "1.5 eV": 22, "2 eV": 16, "3 eV": 14, "5 eV": 8.2}, "plasmonic_quality_−ε1/ε2_at_633_nm": 0.03, "colour_CIELAB": {"L*": 70, "a*": 10, "b*": -1, "C*": 10}, "sunlight_absorbed_by_an_opaque_piece_percent": 56, "daylight_through_a_10_nm_film_percent": 37, "width_of_hyperbolic_range_eV": 0.0, "absorption_of_a_small_sphere_in_water_um2_per_um3": {"400 to 700 nm": 13, "700 to 1350 nm": 4.4}, "mean_interband_ε2_from_800_to_2500_nm": 14}, "ground_state": {"method": "r²SCAN", "program": "dft", "energy_above_hull_meV_per_atom": 8, "magnetic_order": "none"}, "notes_on_the_results": {"notes": ["The free electrons' plasma energy is 2.48 eV (2.5 along a, 2.3 along b and 2.6 along c). The plasmon is given for light polarised along c, where the crystal conducts best. That polarisation's ε₁ first rises through zero at 0.47 eV, but with an ε₂ of 20 that is too damped to count as a plasmon. The lowest zero that is sharp, or has little loss, is the plasmon at 10.64 eV. By axis, the lowest plasmons are: none under 8 eV (a zero at 0.48 eV is too damped) along a, 0.65 eV along b and none under 8 eV (a zero at 0.47 eV is too damped) along c.", "Up to 8 eV, the mean ε₂ of the transitions between bands has local peaks of 23 at 1.6 eV and 15 at 2.9 eV. For light polarised along c, the ε₂ of the transitions between bands is already over 1 at 0.3 eV, the lowest energy that is looked at, so no onset is given. A clear window, in which it stays under 1 just above the plasmon, is looked for only where the plasmon lies under 5 eV.", "At 633 nm, by axis, ε is −4.0 + 22i along a, 6.4 + 7.0i along b and −4.2 + 23i along c. Depending on the polarisation, it reflects 59% along a, 30% along b and 59% along c, a contrast of 29 points.", "Between 0.5 and 5 eV, a small sphere of it in water absorbs with its most prominent peak at 0.59 eV, where its cross-section for each volume is 8.2 μm² per μm³ and ε is −3.3 + 3.1i for the polarisation that absorbs most. By 5 eV that cross-section has risen further, to 74. The sphere's plasmon needs ε₁ near −3.5 and a small ε₂.", "From 2.87 eV to 5.09 eV, ε₁ is negative for one polarisation and positive for another, and that is the widest of several such stretches. But to count as hyperbolic it has to be larger in size than ε₂ in both, and no such range is 0.05 eV wide. Within that stretch it comes nearest at 3.92 eV, where ε is −4.4 + 7.9i along a, 6.7 + 9.0i along b and −5.0 + 7.7i along c.", "The remaining notes are on the crystal's structure and ground state.", "The crystal lies 8 meV per atom above another structure of this formula, one from Alexandria in space group Fmmm."]}, "run_times": {"this_property": ["r²SCAN single point with independent-particle optics (6 atoms, 336 k-points, 168-point k-mesh for the optics, 98 bands, k·p interpolation between the k-points): 94 s on 4 vCPUs (Intel Xeon)."]}}